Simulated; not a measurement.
{"formula": "Y2ZnGa9", "space_group": "P4/mmm", "property": "electric field gradients and quadrupole couplings", "method": {"name": "r²SCAN", "program": "dft", "known_error": "In our tests on 74 crystals, 83 quadrupole couplings of various elements lay typically 10% from the measured ones, and within 25% four times in five, though small ones can be far off."}, "notes": ["The gradients are for atoms at rest. Vzz is the tensor's principal value of largest size. A coupling is the size of eQVzz/h, for the isotope's tabulated quadrupole moment Q (Stone, IAEA, INDC(NDS)-0833, 2021). A site's number counts its element's sites in the structure's order."], "caution": "Some of these results are doubtful; see the notes after them.", "structure": {"cell": {"a": 4.246, "c": 12.315}, "sites": [["Y", "2g", 0, 0, 0.3232], ["Zn", "1a", 0, 0, 0], ["Ga", "1c", 0.5, 0.5, 0], ["Ga", "2e", 0, 0.5, 0.5], ["Ga", "2h", 0.5, 0.5, 0.3465], ["Ga", "4i", 0, 0.5, 0.1441]], "relaxed_in": "r²SCAN", "starting_structure": "a calculated one from the Alexandria database"}, "values": {"sites": {"Y": {"Vzz_1e21_V_per_m2": null}, "Zn": {"Vzz_1e21_V_per_m2": null}, "Ga1": {"Vzz_1e21_V_per_m2": -4.06, "asymmetry": 0.0, "Vzz_axis": "along c", "isotope": "69Ga", "quadrupole_coupling_size_MHz": 16.8, "highest_NQR_line_MHz": 8.38}, "Ga2": {"Vzz_1e21_V_per_m2": 5.56, "asymmetry": 0.63, "Vzz_axis": "at right angles to c", "isotope": "69Ga", "quadrupole_coupling_size_MHz": 23.0, "highest_NQR_line_MHz": 12.2}, "Ga3": {"Vzz_1e21_V_per_m2": 7.68, "asymmetry": 0.0, "Vzz_axis": "along c", "isotope": "69Ga", "quadrupole_coupling_size_MHz": 31.8, "highest_NQR_line_MHz": 15.9}, "Ga4": {"Vzz_1e21_V_per_m2": 3.1, "asymmetry": 0.18, "Vzz_axis": "at right angles to c", "isotope": "69Ga", "quadrupole_coupling_size_MHz": 12.8, "highest_NQR_line_MHz": 6.44}}}, "ground_state": {"method": "r²SCAN", "program": "dft", "energy_above_hull_meV_per_atom": 110, "magnetic_order": "none"}, "notes_on_the_results": {"notes": ["In 10²¹ V/m², Vzz comes out as +0.26 (asymmetry 0.00) at Y and +0.53 (asymmetry 0.00) at Zn. That isn't given as a value, since it changes much with the k-points.", "At Ga1, a coarser mesh of k-points changes the gradient by 6%.", "At Ga4, a coarser mesh of k-points changes the gradient by 11%.", "By Löwdin's projections, Ga1's p orbital along the axis of Vzz holds 0.72 electrons, and the two across it 0.74 each on average; Ga2's p orbital along the axis of Vzz holds 0.60 electrons, and the two across it 0.73 each on average; Ga3's p orbital along the axis of Vzz holds 0.54 electrons, and the two across it 0.71 each on average. These counts move charge from anions to cations, so they compare only between sites with like neighbours, and to about 0.03 electron. In our tests an imbalance of under 0.2 electron followed the gradient poorly."]}, "run_times": {"this_property": ["r²SCAN single point with electric field gradients (12 atoms, 864 k-points): 6 s on 16 vCPUs (AMD EPYC).", "r²SCAN single point with electric field gradients (12 atoms, 384 k-points): 14 s on 4 vCPUs (AMD EPYC).", "r²SCAN single point (12 atoms, 384 k-points): 20 s on 4 vCPUs (AMD EPYC).", "Together these used 3.9 vCPU-minutes."]}}